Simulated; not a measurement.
{"formula": "CaAl4O7", "space_group": "C2/c", "property": "electric field gradients and quadrupole couplings", "method": {"name": "r²SCAN", "program": "dft", "known_error": "In our tests on 74 crystals, 83 quadrupole couplings of various elements lay typically 10% from the measured ones, and within 25% four times in five, though small ones can be far off."}, "notes": ["The gradients are for atoms at rest. Vzz is the tensor's principal value of largest size. A coupling is the size of eQVzz/h, for the isotope's tabulated quadrupole moment Q (Stone, IAEA, INDC(NDS)-0833, 2021). A site's number counts its element's sites in the structure's order.", "The remaining notes are on the crystal's structure and ground state.", "The gap in r²SCAN is typically 20 to 30% too narrow, by our tests."], "values": {"sites": {"Ca": {"Vzz_1e21_V_per_m2": -2.85, "asymmetry": 0.19, "isotope": "43Ca", "quadrupole_coupling_size_MHz": 2.81, "highest_NQR_line_MHz": 0.601}, "Al1": {"Vzz_1e21_V_per_m2": -2.4, "asymmetry": 0.76, "Vzz_axis": "at 22° to its shortest bond (to O)", "isotope": "27Al", "quadrupole_coupling_size_MHz": 8.49, "highest_NQR_line_MHz": 2.34}, "Al2": {"Vzz_1e21_V_per_m2": 1.66, "asymmetry": 0.74, "Vzz_axis": "at 89° to its shortest bond (to O)", "isotope": "27Al", "quadrupole_coupling_size_MHz": 5.9, "highest_NQR_line_MHz": 1.63}, "O1": {"Vzz_1e21_V_per_m2": -3.7, "asymmetry": 0.68, "isotope": "17O", "quadrupole_coupling_size_MHz": 2.29, "highest_NQR_line_MHz": 0.639}, "O2": {"Vzz_1e21_V_per_m2": 3.04, "asymmetry": 0.6, "isotope": "17O", "quadrupole_coupling_size_MHz": 1.88, "highest_NQR_line_MHz": 0.533}, "O3": {"Vzz_1e21_V_per_m2": 3.2, "asymmetry": 0.29, "isotope": "17O", "quadrupole_coupling_size_MHz": 1.98, "highest_NQR_line_MHz": 0.585}, "O4": {"Vzz_1e21_V_per_m2": -4.06, "asymmetry": 0.23, "isotope": "17O", "quadrupole_coupling_size_MHz": 2.52, "highest_NQR_line_MHz": 0.747}}}, "structure": {"cell": {"a": 12.856, "b": 8.875, "c": 5.449, "beta": 106.51}, "sites": [["Ca", "4e", 0, 0.1937, 0.25], ["Al", "8f", 0.1204, 0.4405, 0.7443], ["Al", "8f", 0.1632, 0.0861, 0.8038], ["O", "4e", 0, 0.468, 0.25], ["O", "8f", 0.1153, 0.0533, 0.0689], ["O", "8f", 0.1185, 0.2549, 0.6488], ["O", "8f", 0.1929, 0.4435, 0.0809]], "relaxed_in": "r²SCAN", "starting_structure": "a measured one from the Crystallography Open Database"}, "ground_state": {"method": "r²SCAN", "program": "dft", "energy_above_hull_meV_per_atom": 2, "magnetic_order": "none"}, "notes_on_the_results": {"notes": ["By Löwdin's projections, Al1's p orbital along the axis of Vzz holds 0.41 electrons, and the two across it 0.38 each on average; Al2's p orbital along the axis of Vzz holds 0.40 electrons, and the two across it 0.39 each on average. These counts move charge from anions to cations, so they compare only between sites with like neighbours, and to about 0.03 electron. So small an imbalance says little about the gradient."]}, "run_times": {"this_property": ["r²SCAN single point with electric field gradients (24 atoms, 135 k-points): 8 s on 16 vCPUs (Intel Xeon).", "r²SCAN single point (24 atoms, 135 k-points): 8 s on 16 vCPUs (AMD EPYC).", "Together these used 4.3 vCPU-minutes."]}}